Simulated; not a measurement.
{"formula": "Y2(CN2)3", "space_group": "C2/m", "property": "point defect", "of": {"defect": "interstitial Li"}, "method": {"name": "HSE06 supercell at one k-point, with the atoms held where r²SCAN left them after a search in PBEsol, and corrected for its size", "program": "VASP 6.6.1, with our DFT code for the band gap and the permittivities, and pydefect 0.10.1 for the correction", "known_error": "This sort of defect wasn't checked systematically, but donors' levels deeper than 0.1 eV were 0.3 eV from measured ones on average, and anion vacancies' 0.5 eV."}, "notes": ["Charges from +1 to −1 were calculated, in a supercell of 66 atoms whose images lie 10.1 Å apart. There, at one mean-value k-point, away from Γ, VASP relaxed eight defect structures with PBEsol, and then, with r²SCAN, the best at each charge that the defect held. A relaxation stops, often at its first step in the second functional, once it is predicted to gain under 4 meV more in the first or 8 meV in the second, and that gain is counted. One that runs out of steps may have up to 50 meV left. The size correction (after Kumagai and Oba) uses a static permittivity of 7.9 to 15.9 by axis.", "Only its likeliest places were calculated, so a lower one may have been missed. Only the nearest neighbours are listed, so longer bonds may be left out.", "The remaining notes are on the crystal's structure and ground state.", "The gap in r²SCAN is typically 20 to 30% too narrow, by our tests."], "caution": "Some of these results are doubtful; see the notes after them.", "structure": {"cell": {"a": 14.299, "b": 3.779, "c": 5.22, "beta": 95.95}, "sites": [["Y", "4i", 0.1342, 0, 0.5704], ["C", "2a", 0, 0, 0], ["C", "4i", 0.3284, 0, 0.9057], ["N", "4i", 0.0118, 0, 0.2354], ["N", "4i", 0.31, 0, 0.6682], ["N", "4i", 0.3434, 0, 0.1377]], "relaxed_in": "r²SCAN", "starting_structure": "a calculated one from the Materials Cloud three-dimensional crystals database, as copied in the data set Massive Atomic Diversity"}, "values": {"host_band_gap_eV": 3.57, "stable_charges": [1, 0], "transition_levels": [{"charges": "+1/0", "above_valence_band_eV": null, "below_conduction_band_eV": null}]}, "ground_state": {"method": "r²SCAN", "program": "our DFT code", "energy_above_hull_meV_per_atom": 0, "magnetic_order": "none"}, "notes_on_the_results": {"notes": ["VASP then ran HSE06 on three of the defect's structures and on the perfect cell, with the atoms held. Those are the states that were stable in r²SCAN or might become so, and the hybrid hasn't tested any other charge. The valence-band top is the perfect cell's highest level, moved by r²SCAN's step from its k-point to the true top, and the gap of 3.6 eV is HSE06's by our DFT code.", "A carrier is widely spread in the hybrid. In so small a cell its exchange with itself and the size correction then make its level too deep, so that isn't settled.", "A charge of −1 isn't counted, since its last carriers are probably the band's own, which only so small a cell holds near the defect.", "As the Fermi level rises through the gap, the defect's charge seems to go from +1 to 0, then −1. (+1/0) isn't settled, and came out 3.18 eV above the valence-band top and 0.38 eV below the conduction-band bottom. (0/−1) isn't settled, and came out 3.56 eV above the valence-band top and 0.00 eV below the conduction-band bottom.", "Counting from the valence-band top, the study from r²SCAN's energies, in the same gap, has (+1/0) at 3.35 eV.", "At a charge of +1, it has 4 C at 2.11 to 2.47 Å and 4 N at 2.11 to 2.40 Å. At a charge of 0, with one unpaired electron, it has 3 N at 2.03 to 2.10 Å and 3 C at 2.18 to 2.42 Å. At a charge of −1, it has 3 N at 2.01 to 2.12 Å and 3 C at 2.23 to 2.45 Å.", "At a charge of 0 and −1 a carrier has a wide orbital, which in so small a cell gains up to 0.16 eV too much by exchange with itself, so it may be bound that much less.", "At a charge of −1 the defect has more electrons than its kind usually holds. The extra electrons may be trapped on the host's atoms beside it, and no run shows whether they would be lower if trapped far away.", "HSE06 often makes so wide a gap too narrow, by a few tenths of an eV or, in the widest, by over 2 eV, so levels may lie further from one edge or both than is given, and one just inside the true gap may be missed."]}, "run_times": {"this_property": ["Our DFT code, r²SCAN single point (11 atoms, 72 k-points): 6 s on 4 vCPUs (Intel Xeon).", "Our DFT code, HSE06 single point with band energies (11 atoms, 72 k-points, bands at 3 k-points): 37 s on 16 vCPUs (AMD EPYC).", "Our DFT code, r²SCAN single point with band energies (11 atoms, 162 k-points, bands at 4 k-points): 8 s on 4 vCPUs (AMD EPYC).", "Our DFT code, r²SCAN DFPT Γ-point phonons, permittivity and Born charges with their ground state (11 atoms, 135 k-points, further k-points of its own for the field's response): 19 s on 16 vCPUs (AMD EPYC).", "pydefect, finite-size charge corrections, 9 runs: 2 to 3 s each on 4 vCPUs, summing to 20 s.", "Its runs, timed or not, include those on the perfect crystal, and the semilocal search for the defect's structures."]}}